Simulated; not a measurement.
{"formula": "CrPd5As", "space_group": "P4/mmm", "property": "surface energy and work function", "of": {"face": "(1 0 0)", "terminations": ["CrPd2, with Pd3As at 1.98 Å beneath it as cut", "Pd3As, with CrPd2 at 1.98 Å beneath it as cut"]}, "method": {"name": "r²SCAN on a slab", "program": "dft", "known_error": "In our r²SCAN tests on four faces of Fe and Ni, work functions were 0.25 to 1.0 eV too low, and Fe's mean surface energy matched measurement; other magnets' are untested."}, "notes": ["The slab was started in the crystal's magnetic order, and no other was tried at the face.", "The surface stress is rough: in our test on one face of a metal, it went from 0.8 to 1.9 N/m with the mesh and the thickness.", "The moments are sizes, for each element's outermost atoms, however deep those lie. Each is within a sphere whose radius is about 0.4 of its atom's shortest bond, so a change in that bond at the face changes the value by that alone.", "The cut breaks 21.8 Pd–Pd (2.79 to 2.80 Å), 14.5 Cr–Pd (2.79 to 2.80 Å) and 7.3 Pd–As (2.49 Å) bonds per nm², for the two new faces together.", "The slab's two sides differ, so its energy and stress are their means, and any pair of numbers is in the order of the terminations.", "The slab is bare and stoichiometric. A learned potential (PET-OMat) chose its cut and starting positions, from which r²SCAN relaxed it, with its middle held. A reconstruction may have been missed, and no other thickness was tried.", "The remaining notes are on the crystal's structure and ground state.", "r²SCAN can give a metal moments that are too large, or that the real one lacks, and can choose the wrong order."], "values": {"mean_surface_energy_J_per_m2": 1.49, "work_function_eV": [4.49, 4.82], "mean_tensile_surface_stress_averaged_over_directions_N_per_m": 1.4, "outer_atoms_move_out_from_slab_middle_A": [{"Cr": -0.15, "Pd": -0.02}, {"Pd": -0.1, "As": 0.04}], "moment_within_spheres_of_topmost_atoms_μB": [{"Cr": 3.66}, {"Cr": 3.37}], "their_moment_within_spheres_in_the_crystal_μB": [{"Cr": 3.54}, {"Cr": 3.54}]}, "structure": {"cell": {"a": 3.954, "c": 6.969}, "sites": [["Cr", "1a", 0, 0, 0], ["Pd", "1c", 0.5, 0.5, 0], ["Pd", "4i", 0, 0.5, 0.282], ["As", "1d", 0.5, 0.5, 0.5]], "relaxed_in": "r²SCAN", "starting_structure": "a calculated one from the Open Quantum Materials Database", "slab": {"atoms": 42, "thickness_A": 11.9, "surface_cell": {"a": 7.91, "b": 8.01, "gamma": 119.6}}}, "ground_state": {"method": "r²SCAN", "program": "dft", "energy_above_hull_meV_per_atom": 0, "magnetic_order": "antiferromagnetic"}, "run_times": {"this_property": ["The learned potential PET-OMat, first guess at the structure, which DFT may not use (14 atoms): 10 s on 4 vCPUs (AMD EPYC).", "The learned potential PET-OMat, screening and relaxations of candidate slabs, 3 runs (at most 96 atoms): from 40 s (1 face) to 2.7 min (12 faces) on 16 vCPUs, summing to 4.2 min.", "r²SCAN relaxation in a fixed cell, 5 runs (spin-polarised, cell with vacuum): from 59 s (28 atoms, 49 k-points, 3 steps) to 9.2 min (84 atoms, 15 k-points, 4 steps) on 16 vCPUs (Intel Xeon), summing to 20 min.", "r²SCAN single point, 9 runs (spin-polarised): from 34 s (14 atoms, 10×10×10 k-mesh) to 9.8 min (84 atoms, 28 k-points, cell with vacuum) on 16 vCPUs, summing to 36 min.", "Together these used 16 vCPU-hours.", "These runs were for 5 cuts of its faces together."]}}